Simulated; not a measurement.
{"formula": "Ba3Al2", "space_group": "Cmmm", "property": "orbital make-up of the electronic states", "method": {"name": "r²SCAN, with Löwdin's projections of the states", "program": "our DFT code", "known_error": "In our tests on 61 crystals, our DFT code and VASP agreed within 0.05 eV on a centre and 1 point on a share nine times in ten, but another choice of orbitals often changes a share by 10 to 60% of itself, and typically moves a centre by 0.1 eV, or by 0.3 for an early metal's d and 0.7 for a metal's p."}, "notes": ["Our DFT code projects the states on free atoms' orbitals, made orthogonal by Löwdin's method, and our own script averages over energy, so counts and shares are approximate."], "caution": "The crystal's structure or ground state is in some doubt; see the notes after the results.", "structure": {"cell": {"a": 4.683, "b": 17.449, "c": 5.335}, "sites": [["Ba", "2a", 0, 0, 0], ["Ba", "4j", 0, 0.3503, 0.5], ["Al", "4i", 0, 0.2136, 0]], "relaxed_in": "r²SCAN", "starting_structure": "a calculated one from the Alexandria database"}, "values": {"filled_shells": null, "shares_at_the_fermi_level_percent": null}, "ground_state": {"method": "r²SCAN", "program": "our DFT code", "energy_above_hull_meV_per_atom": 60, "magnetic_order": "ferromagnetic", "kind_of_order_is_decided_in_this_method": false}, "notes_on_the_results": {"notes": ["A run for this analysis departs from the ground state's: a moment differs by 0.21 μB. So one of the two isn't converged, or they are in different states. For that reason its figures, which follow, don't count as the crystal's values. Filled states per atom, of the shells that this analysis covers, with their centre, and in brackets their mean energies around the 10% and the 90% mark: Ba 5p, 6.0 electrons at −14.34 eV (−14.84 to −14.05); Al 3p, 2.9 electrons at −1.43 eV (−5.18 to −0.23). Energies are from the Fermi level, and states are counted down to −17 eV. A shell may have gaps between its marks, and a little weight in a distant band can pull either one far out.", "A run for this analysis departs from the ground state's: a moment differs by 0.21 μB. So one of the two isn't converged, or they are in different states. For that reason its figures, which follow, don't count as the crystal's values. States at the Fermi level, per eV and per atom of each element: Ba 5d 0.811 and Al 3p 0.577. So the states there are 61% Ba 5d, 29% Al 3p and 10% in other orbitals. The d shell of Ba is wide enough to take in part of its neighbours' states, so its share can be too high. All the states, of both spins, per eV and atom: 0.795 at the Fermi level. Below it they average 1.060 over 0.3 eV and 0.873 over 1.5 eV, and above it 1.225 and 1.173. Within 1.5 eV of the Fermi level, and averaged over about 0.1 eV, that density is highest (1.47) at +1.00 eV. It is lowest (0.48) at the lower end of that range.", "The remaining notes are on the crystal's structure and ground state.", "The magnetic order is undecided, since no order with opposed spins was tried. DFT often gives a metal weak moments that the real one lacks, so this one's may not be real."]}, "run_times": {"this_property": ["Our DFT code, r²SCAN single point with density of states, 4 runs (5 atoms, 2,700-point k-mesh for the density of states, spin-polarised): from 2.2 min (448 k-points) to 3.2 min (1,440 k-points) on 16 vCPUs, summing to 11 min.", "Of these, the runs added for the analysis of the shells (methods run: r²SCAN) used 87 vCPU-minutes.", "Of these, the runs added for the analysis of the Fermi level (methods run: r²SCAN) used 82 vCPU-minutes.", "A calculation may also rest on runs that weren't added for it."]}}